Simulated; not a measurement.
{"formula": "C3H12BiCl3N6S3", "space_group": "Cc", "property": "band gap", "method": {"name": "HSE06, without phonons or spin–orbit coupling, but for the values that name the coupling", "program": "dft", "known_error": "In our tests on crystals of molecules or rare-gas atoms, HSE06's gap was 2 to 4.6 eV narrower than our G₀W₀'s and 3.8 narrower than one measured band gap, though 0.3 above one edge of absorption."}, "notes": ["HSE06's band edges were sought on its k-mesh, at points where the ground state's bands lie at or near their edges, and where its own levels pointed to a narrower gap. So a place that symmetry doesn't fix is usually taken from those bands, and is only rough.", "The change that spin–orbit coupling makes to the gap is from HSE06 made self-consistent with it.", "Coordinates of k are in the reciprocal axes of the conventional cell."], "structure": {"cell": {"a": 8.327, "b": 11.834, "c": 15.157, "beta": 91.91}, "sites": [["Bi", "4a", -0.003, 0.0654, 0.0026], ["C", "4a", 0.0659, 0.2182, 0.1943], ["C", "4a", 0.4096, 0.078, 0.9561], ["C", "4a", 0.4248, 0.2833, 0.3022], ["N", "4a", 0.0193, 0.2965, 0.7704], ["N", "4a", 0.1135, 0.1301, 0.2419], ["N", "4a", 0.3899, 0.3734, 0.2538], ["N", "4a", 0.4643, 0.208, 0.7275], ["N", "4a", 0.4721, 0.1753, 0.9825], ["N", "4a", 0.4743, 0.0182, 0.4827], ["H", "4a", 0.0736, 0.2858, 0.712], ["H", "4a", 0.0609, 0.1113, 0.2996], ["H", "4a", 0.0684, 0.3543, 0.8123], ["H", "4a", 0.0689, 0.3228, 0.5249], ["H", "4a", 0.0716, 0.4811, 0.0251], ["H", "4a", 0.1905, 0.074, 0.2165], ["H", "4a", 0.3179, 0.4341, 0.2776], ["H", "4a", 0.445, 0.3878, 0.1959], ["H", "4a", 0.411, 0.2238, 0.7855], ["H", "4a", 0.4085, 0.1525, 0.686], ["H", "4a", 0.4225, 0.2492, 0.9612], ["H", "4a", 0.425, 0.0929, 0.4628], ["S", "4a", 0.1428, 0.2421, 0.0913], ["S", "4a", 0.2436, 0.0775, 0.883], ["S", "4a", 0.3397, 0.2656, 0.4038], ["Cl", "4a", 0.154, 0.1015, 0.6016], ["Cl", "4a", 0.2527, 0.4248, 0.6204], ["Cl", "4a", 0.3358, 0.4072, 0.89]], "relaxed_in": "r²SCAN+rVV10", "starting_structure": "a measured one from the Crystallography Open Database"}, "values": {"band_gap_eV": 4.03, "gap_type": "indirect", "valence_top_at": "near k = (0.5, 0.31, 0.22)", "conduction_bottom_at": "near k = (0.55, 0, −0.17)", "least_direct_gap_eV": 4.08, "least_direct_gap_at": "near k = (0.53, 0, −0.02)", "band_gap_with_spin_orbit_eV": 3.19, "gap_type_with_spin_orbit": "direct, or nearly so", "least_direct_gap_with_spin_orbit_eV": 3.19}, "ground_state": {"method": "r²SCAN+rVV10", "program": "dft", "energy_above_hull_meV_per_atom": 79, "band_gap_eV": 3.41, "band_gap_with_spin_orbit_eV": 2.66, "magnetic_order": "none"}, "notes_on_the_results": {"notes": ["At their nearest, the two edges' k-points lie 0.23 Å⁻¹ apart."]}, "run_times": {"this_property": ["HSE06 single point with band energies (56 atoms, 12 k-points, bands at 6 k-points): 67 s on 32 vCPUs (Intel Xeon).", "HSE06 single point with band energies (56 atoms, 9 k-points, bands at 5 k-points): 1.8 min on 16 vCPUs (Intel Xeon).", "HSE06+SOC single point with band energies (56 atoms, 9 k-points, bands at 5 k-points): 7.7 min on 32 vCPUs (Intel Xeon).", "Together these used 5.2 vCPU-hours."]}}